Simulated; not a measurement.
{"formula": "TlInCl2", "space_group": "Amm2", "property": "refractive index and optical absorption", "method": {"name": "r²SCAN+rVV10 by independent particles, moved to HSE06's gap, without excitons, local fields, phonons or spin–orbit coupling", "program": "dft", "known_error": "In our tests on 54 crystals with direct gaps over 1.2 eV, it missed the refractive index measured below the gap by 3% on average, while Abbe numbers were about a quarter too high, and absorption near the edge was often only half the measured."}, "notes": ["If p, d or f levels of Tl form a band edge, spin–orbit coupling mixes them, which can brighten a weak or forbidden transition, though not one that parity forbids, and can shrink the spread between polarisations.", "The onsets share the error of HSE06's gap. In our tests on ten halides of Tl or Pb, HSE06 without spin–orbit coupling missed the measured gap by 0.3 eV on average, either way.", "In our tests on five halides of Tl or Pb, HSE06's gap with the coupling was 0.4 to 1.0 eV narrower than the measured one.", "Coordinates of k are in the reciprocal axes of the conventional cell.", "The remaining notes are on the crystal's structure and ground state.", "Without spin–orbit coupling, the gap in r²SCAN+rVV10 of a halide of Tl or Pb is typically about 10% too narrow.", "With spin–orbit coupling a gap in r²SCAN+rVV10 is usually too narrow, so it needn't be nearer the real one than the gap without."], "caution": "Some of these results are doubtful; see the notes after them.", "values": {"refractive_index_at_long_wavelengths": 2.36, "electronic_permittivity": 5.58, "refractive_index_at_589_nm": 2.6, "refractive_index_at_589_nm_by_polarisation": {"along a": 2.72, "along b": 2.47, "along c": 2.62}, "birefringence_at_long_wavelengths": 0.186, "birefringence_at_589_nm": 0.253, "abbe_number": null, "onset_of_direct_absorption_at_1_per_μm_eV": 2.28, "onset_above_band_gap_eV": 0.23, "onset_of_direct_absorption_at_10_per_μm_eV": 3.16, "direct_absorption_at_589_nm_per_μm": 0, "efficiency_of_an_ideal_solar_cell_0.5_μm_thick_by_direct_absorption_percent": 15.1}, "structure": {"cell": {"a": 4.532, "b": 4.193, "c": 12.15}, "sites": [["Tl", "2a", 0, 0, 0], ["In", "2b", 0.5, 0, 0.2162], ["Cl", "2a", 0, 0, 0.7468], ["Cl", "2b", 0.5, 0, 0.4385]], "relaxed_in": "r²SCAN+rVV10", "starting_structure": "a calculated one from the Alexandria database"}, "ground_state": {"method": "r²SCAN+rVV10", "program": "dft", "energy_above_hull_meV_per_atom": 27, "magnetic_order": "none"}, "notes_on_the_results": {"notes": ["Every transition is moved up by 0.35 eV, which makes the least direct gap 2.17 eV, as in HSE06. The band gap in HSE06 is 2.05 eV, and without phonons nothing is absorbed between the two.", "The transition across r²SCAN+rVV10's least direct gap, at a point near k = (0, 0.47, 0), is weak: its Kane energy 2|p|²/m is 0.72 eV, as a mean over polarisations (0.00 along a, 1.0 along b and 1.2 along c). The first transition at that point whose mean Kane energy is 1 eV or more lies 1.06 eV higher.", "Some polarisation reaches 1 per μm at 2.21 eV, and at 2.45 eV all of them do, a spread of 0.23 eV. By axis, it is first reached at 2.45 eV along a, 2.22 eV along b and 2.21 eV along c.", "Up to 9 eV, the mean ε₂, smoothed by 0.1 eV, has peaks of 7.9 at 4.3 eV and 7.8 at 5.7 eV.", "The mean index rises by 0.2304 from 656 to 486 nm, for an Abbe number of 7.0, which doesn't count, since the crystal absorbs at or near those wavelengths.", "Sunlight (AM1.5G) offers 13.5 mA/cm² above the band gap of 2.05 eV, of which a film 500 nm thick on a mirror, with no reflection at its front, absorbs 9.5 by direct transitions. With only the radiative loss of a perfect absorber with that gap, a film's efficiency would be 15.1%.", "Spin–orbit coupling, which is left out, narrows the least direct gap by 0.24 eV, and may move the onsets by as much. The absorption at 589 nm could then be much stronger."]}, "run_times": {"this_property": ["HSE06 single point with band energies (4 atoms, 72 k-points, bands at 7 k-points): 13 s on 16 vCPUs (AMD EPYC).", "r²SCAN+rVV10 single point with independent-particle optics (4 atoms, 144 k-points, 42 bands, k·p interpolation between the k-points): 22 s on 4 vCPUs (AMD EPYC).", "r²SCAN+rVV10 single point with independent-particle optics (4 atoms, 144 k-points, 1 k-point for the optics, 9 empty bands): 13 s on 4 vCPUs (AMD EPYC).", "Together these used 5.8 vCPU-minutes."]}}